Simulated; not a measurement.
{"formula": "C8H14O8", "space_group": "P-1", "property": "relaxed structure and formation energy", "method": {"name": "r²SCAN+rVV10", "program": "dft", "known_error": "On molecular and organic crystals with hydrogen in our tests, none with a Hubbard U, it put 14 formation energies 0.1 eV per atom below their measured enthalpies, and made volumes 5% too small, on average. Its competing phases and elements may have used any of our builds. Put on one zero, their energies agreed within 0.13 meV per atom in nine of ten, but about one magnetic run in fifty ended in another state."}, "notes": ["The hull is built from a list of measured and predicted phases of these elements, in the same method. Most of those were relaxed by a learned potential and then loosely by DFT, which in a few left the potential's cell as it was.", "The formation energy leaves out zero-point energy, which matters with so much hydrogen.", "The cohesive energy is relative to free atoms, and not to free molecules.", "An organic compound can lie far above the hull and still keep, since its bonds change only over high barriers.", "The groups are judged by their atoms' distances, and leave out bonds to metals.", "A label such as C1 counts that element's sites, in the structure's order.", "The formation energy is relative to graphite, H₂ molecules and O₂ molecules.", "Our list of phases has no other structure of this formula, so none was compared.", "In a crystal of molecules, the gap in r²SCAN+rVV10 was typically 35 to 45% narrower than by G₀W₀ in our tests."], "structure": {"cell": {"a": 7.716, "b": 7.961, "c": 9.113, "alpha": 95.5, "beta": 109.23, "gamma": 107.13}, "sites": [["C", "2i", 0.0595, 0.2976, 0.1344], ["C", "2i", 0.0631, 0.2694, 0.5458], ["C", "2i", 0.1157, 0.7812, 0.4121], ["C", "2i", 0.2532, 0.3437, 0.6949], ["C", "2i", 0.278, 0.9609, 0.2727], ["C", "2i", 0.2889, 0.197, 0.7853], ["C", "2i", 0.3803, 0.5056, 0.2272], ["C", "2i", 0.4219, 0.4255, 0.6407], ["H", "2i", -0.0052, 0.4018, 0.1359], ["H", "2i", 0.0177, 0.8181, 0.829], ["H", "2i", 0.0596, 0.2579, 0.0167], ["H", "2i", 0.057, 0.3737, 0.4769], ["H", "2i", 0.0639, 0.1525, 0.473], ["H", "2i", 0.2398, 0.042, 0.1865], ["H", "2i", 0.2717, 0.4605, 0.9041], ["H", "2i", 0.298, 0.8434, 0.2191], ["H", "2i", 0.3437, 0.9751, 0.768], ["H", "2i", 0.3268, 0.7133, 0.8205], ["H", "2i", 0.4105, 0.041, 0.3742], ["H", "2i", 0.3933, 0.5326, 0.5817], ["H", "2i", 0.4257, 0.3231, 0.5539], ["H", "2i", 0.4826, 0.1419, 0.0582], ["O", "2i", 0.1148, 0.9055, 0.3236], ["O", "2i", 0.2441, 0.7171, 0.4514], ["O", "2i", 0.2346, 0.479, 0.795], ["O", "2i", 0.2583, 0.3633, 0.2503], ["O", "2i", 0.2977, 0.2065, 0.9225], ["O", "2i", 0.3085, 0.0668, 0.7009], ["O", "2i", 0.3346, 0.5746, 0.1135], ["O", "2i", 0.3898, 0.8433, 0.8623]], "relaxed_in": "r²SCAN+rVV10", "before_relaxation": {"source": "a measured one from the Crystallography Open Database", "space_group": "P-1", "cell": {"a": 7.887, "b": 8.13, "c": 9.589, "alpha": 94.57, "beta": 110.12, "gamma": 106.96}, "sites": [["C", "2i", 0.0649, 0.3039, 0.1361], ["C", "2i", 0.0742, 0.2765, 0.5538], ["C", "2i", 0.1043, 0.773, 0.4128], ["C", "2i", 0.2597, 0.3436, 0.6976], ["C", "2i", 0.2732, 0.9566, 0.289], ["C", "2i", 0.2906, 0.1968, 0.7836], ["C", "2i", 0.3794, 0.5074, 0.2218], ["C", "2i", 0.4279, 0.4244, 0.65], ["H", "2i", 0.0068, 0.3929, 0.1322], ["H", "2i", 0.0076, 0.7961, 0.8368], ["H", "2i", 0.0664, 0.2695, 0.0385], ["H", "2i", 0.0722, 0.367, 0.4938], ["H", "2i", 0.0745, 0.1749, 0.4937], ["H", "2i", 0.2518, 0.0331, 0.2186], ["H", "2i", 0.2747, 0.4576, 0.8798], ["H", "2i", 0.2883, 0.856, 0.2422], ["H", "2i", 0.3345, 0.9988, 0.7545], ["H", "2i", 0.345, 0.734, 0.818], ["H", "2i", 0.3872, 0.0182, 0.3772], ["H", "2i", 0.4062, 0.52, 0.6003], ["H", "2i", 0.4295, 0.3363, 0.5765], ["H", "2i", 0.496, 0.146, 0.075], ["O", "2i", 0.1105, 0.9003, 0.333], ["O", "2i", 0.2275, 0.7091, 0.4518], ["O", "2i", 0.2434, 0.4757, 0.7931], ["O", "2i", 0.2599, 0.3723, 0.2481], ["O", "2i", 0.2966, 0.2019, 0.9115], ["O", "2i", 0.3096, 0.0707, 0.7026], ["O", "2i", 0.3355, 0.5689, 0.1098], ["O", "2i", 0.4011, 0.8405, 0.8495]]}}, "values": {"formation_energy_eV_per_atom": -0.656, "energy_above_hull_meV_per_atom": 160, "cohesive_energy_eV_per_atom": 4.56, "band_gap_eV": 5.46, "gap_is_direct": false, "least_direct_gap_eV": 5.48, "density_g_per_cm3": 1.6, "volume_Å3_per_atom": 8.22, "magnetic_order": "none", "covalent_groups_of_non_metals_per_formula_unit": {"C8H12O7": 1, "H2O": 1}, "dimensions_of_bonding": 0, "is_polar": false, "nearest_neighbours_Å": {"H–O": 0.98, "C–H": 1.09, "C–O": 1.21}, "neighbours": {"C1 and C5": "3 H at 1.09 Å and 1 O at 1.45 Å", "C2 and C8": "2 H at 1.09 Å (108 to 109° apart) and 2 C at 1.50 to 1.54 Å (C–C–C 112 to 114°)", "C3, C6 and C7": "2 O at 1.21 to 1.34 Å (124 to 126° apart) and 1 C at 1.50 to 1.53 Å", "C4": "1 O at 1.41 Å and 3 C (2 at 1.53 and 1 at 1.54 Å)", "H1, H2, H3, H4, H5, H6, H8, H11, H12 and H13": "1 C at 1.09 Å", "H7, H10 and H14": "1 O at 0.98 Å, facing 1 O at 1.75 to 1.87 Å (O–H···O 142 to 166°)", "H9": "1 O at 1.04 Å, facing 1 O at 1.47 Å (O–H···O 179°)", "O1 and O4": "2 C at 1.33 to 1.45 Å (116° apart)", "O2, O5 and O7": "1 C at 1.21 to 1.22 Å", "O3 and O6": "1 H at 0.98 to 1.04 Å and 1 C at 1.31 to 1.41 Å", "O8": "2 H at 0.98 Å (105° apart)"}, "lowest_mixture_of_other_formulas": [{"formula": "H2O", "space_group": "R-3", "share_of_atoms": 0.7, "formation_energy_eV_per_atom": -1.067, "structure_is_from": "the Materials Project"}, {"formula": "C", "share_of_atoms": 0.25}, {"formula": "CO2", "space_group": "Pa-3", "share_of_atoms": 0.05, "formation_energy_eV_per_atom": -1.384, "structure_is_from": "the Materials Project"}], "energy_above_that_mixture_meV_per_atom": 160}, "measured": ["Measured at an unlisted temperature: a = 7.887 Å, b = 8.130 Å, c = 9.589 Å, α = 94.57°, β = 110.12° and γ = 106.96° (Li et al., Acta Crystallographica E, 2007; COD 2216485). The relaxed volume is 8.8% smaller. In the measured cell, the relaxed fractional coordinates put every atom but H within 0.18 Å of its measured place, and every H within 0.32 Å. A measured place of H is often rough, above all where it was found with X-rays, which hardly see H and put it too near the atom that it is bonded to."], "notes_on_the_results": {"notes": ["DFT reaches this structure both by itself and after a learned potential has taken the relaxation's first steps. No distortion of lower symmetry was looked for, except any that an order of spins or orbitals brings, so the crystal may be unstable against one.", "Its volume ends 9% smaller than in the measured structure from which it began. The calculation leaves out thermal and zero-point expansion.", "The strongest bonds, judged by their lengths, form separate C₈H₁₂O₇ and H₂O groups, and the shortest contact between those is H–O at 1.47 Å. Between atoms other than H it is O–O at 2.51 Å.", "No moments survive from a start with parallel spins.", "The band gap is indirect, from a point near k = (0.09, 0.28, 0.31) to a point near k = (0.31, 0.32, −0.36). The least direct gap lies at a point near k = (0.02, −0.41, 0.5). Here k is in the reciprocal axes of the conventional cell."]}, "run_times": {"relaxation_and_ground_state": ["The learned potential PET-MAD, first guess at the structure, which DFT may not use (60 atoms): 45 s on 4 vCPUs (AMD EPYC).", "r²SCAN+rVV10 single point, 2 runs (60 atoms, 3×3×3 k-mesh, spin-polarised): 14 to 15 s each on 16 vCPUs (AMD EPYC).", "r²SCAN+rVV10 relaxation, 4 runs (60 atoms): from 14 s (12 k-points, 9 steps) to 36 s (3×3×3 k-mesh, 15 steps) on 16 vCPUs (AMD EPYC), summing to 94 s.", "r²SCAN+rVV10 single point with band energies, 3 runs (60 atoms, 3×3×3 k-mesh): from 12 s (bands at 30 k-points) to 27 s (bands at 108 k-points) on 16 vCPUs (AMD EPYC), summing to 57 s.", "Together these used 51 vCPU-minutes."]}}